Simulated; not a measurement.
{"formula": "ZrCl4", "space_group": "P2/c", "property": "relaxed structure and ground state", "method": {"name": "B3LYP", "program": "dft", "in_general": "The crystal is relaxed with density functional theory in a plane-wave PAW code, using B3LYP, a hybrid functional that was fitted to molecules, with a fifth of exact exchange, with spin. DFT starts from a learned potential's guess (PET-MAD or PET-OMat) where that lies near the starting structure, and from the starting structure too where the guess goes far. A few collinear magnetic orders are tried wherever a moment survives, and the relaxation keeps the starting symmetry unless such an order lowers it. All this is at 0 K, for perfectly ordered crystals, without zero-point energy, spin–orbit coupling, a Hubbard U or long-range dispersion forces. Here r²SCAN relaxes each crystal first and searches its magnetic orders. B3LYP then relaxes it again on a coarser k-mesh, and its energy is corrected to the usual mesh by the change that r²SCAN shows between the two. In HSE06, where we tested it, that leaves an error of about 2 meV per atom in an insulator, and up to 20 in a metal. Where both functionals give a crystal no moments and a gap of over 0.15 eV, and r²SCAN shows that the coarser mesh displaces its structure, that is corrected in the same way.", "caveats": ["A structure of 1931 has it as cubic. This is the accepted monoclinic one, with chains of octahedra."]}, "caution": "Some of these results are doubtful; see the notes after them.", "values": {"volume_Å3_per_atom": 74.86, "density_g_per_cm3": 1.03, "formation_energy_eV_per_atom": -2.053, "band_gap_eV": 5.41, "least_direct_gap_eV": 5.41, "magnetic_order": "none"}, "structure": {"cell": {"a": 10.008, "b": 11.791, "c": 6.43, "beta": 99.4}, "sites": [["Zr", "2e", 0, 0.1061, 0.25], ["Cl", "4g", 0.1388, 0.0673, 0.9636], ["Cl", "4g", 0.1576, 0.2337, 0.4258]], "relaxed_in": "B3LYP", "starting_structure": "a measured one from the Crystallography Open Database", "before_relaxation": {"space_group": "P2/c", "cell": {"a": 6.361, "b": 7.407, "c": 6.256, "beta": 109.3}, "sites": [["Zr", "2e", 0, 0.1641, 0.25], ["Cl", "4g", 0.2263, 0.1076, 0.9978], ["Cl", "4g", 0.2552, 0.3629, 0.4795]]}}, "measured": ["The calculation began from the structure of COD 1537550 (Krebs, Zeitschrift für anorganische und allgemeine Chemie 378, 263, 1970)."], "notes_on_the_results": {"notes": ["Relaxed ZrCl₄: space group P2/c, 10 atoms in the primitive cell, 74.86 Å³ per atom, 1.03 g/cm³", "Neighbours: Zr has 6 Cl (2 at 2.33, 2 at 2.52 and 2 at 2.72 Å) [ZrCl₆ octahedron, uneven bonds, angles 78 to 100°]. Cl1 has 2 Zr at 2.52 and 2.72 Å (102° apart). Cl2 has 1 Zr at 2.33 Å.", "The strongest bonds, judged by their lengths, form chains, and the shortest contact between those is Cl–Cl at 7.05 Å.", "Formation energy: −2.053 eV per atom, from hcp Zr (space group P6_3/mmc) and Cl₂ molecules.", "Magnetism: no moments.", "r²SCAN had relaxed the crystal to 29.51 Å³ per atom.", "Band gap (B3LYP): 5.41 eV, direct, at the zone-boundary point k = (0, 0.5, 0). The valence bands are as high at Γ, to within 0.01 eV. On this structure r²SCAN's gap is 4.21 eV, and direct. Here k is in the reciprocal axes of the conventional cell."], "on_the_method": {"caveats": ["Its layers, chains or molecules are all but unbound in this functional, so its volume probably depends on where the relaxation stopped."]}}, "run_times": {"this_calculation": ["r²SCAN single point, 3 runs (10 atoms): from 8 s (36 k-points, spin-polarised) to 23 s (60 k-points) on 4 vCPUs, summing to 40 s.", "r²SCAN relaxation (10 atoms, 36 k-points, 8 steps): 11 s on 4 vCPUs (AMD EPYC).", "r²SCAN relaxation (10 atoms, 144 k-points, 2 steps): 6 s on 16 vCPUs (AMD EPYC).", "B3LYP relaxation, 2 runs (10 atoms): 56 s (6 k-points, 2 steps) and 1.8 min (12 k-points, 22 steps) on 16 vCPUs.", "r²SCAN single point with band energies, 2 runs (10 atoms, 12 k-points): 6 s (bands at 48 k-points) and 9 s (bands at 45 k-points) on 16 vCPUs (AMD EPYC).", "B3LYP single point with band energies (10 atoms, 12 k-points, bands at 4 k-points): 48 s on 32 vCPUs (Intel Xeon).", "Together these used 79 vCPU-minutes."]}}